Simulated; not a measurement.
{"molecule": "TaO(OMe)3", "what": "How trimethoxooxotantalum ionises, takes up an electron and breaks into ions, in the gas", "formula": "C3H9O4Ta", "ligands": {"OMe": "methoxo"}, "about": "Each species is calculated as one molecule in vacuum, in its lowest form found. Molecules are chosen to fill series, and some have never been made.", "series": ["The ions of MO(OMe)3, in the gas", "The ions of Ta(O)X3, in the gas", "The ions of TaO(OMe)ₙ, in the gas", "Ions by the loss of O from MO(OMe)3, in the gas", "Ions by the loss of O from Ta(O)X3, in the gas", "Ions by the loss of O from TaO(OMe)ₙ, in the gas", "Ions by the loss of OMe from MO(OMe)3, in the gas", "Ions by the loss of X from Ta(O)X3, in the gas", "Ions by the loss of OMe from TaO(OMe)ₙ, in the gas"], "method": {"program": "PySCF 2.15.1, with density fitting. Our own code converges most of its orbitals, by direct minimisation, moves the atoms, and does some of its sums in a faster order.", "structures": "Relaxed in ωB97X-D3(BJ) and def2-TZVP (def2-SVP on C and H past 12 atoms), with core potentials beyond Kr, and with diffuse s and p functions for an anion. Differences of its forces gave the harmonic vibrations. Hirshfeld's charges and spins rest on spherical, spin-restricted Hartree–Fock atoms in their ground configurations, with fractional fillings.", "search": "A neutral's shapes, conformers and spins were searched with the learned potential OrbMol-v2, and then with DFT. Each ion was relaxed in its likely spins, first in def2-SVP, from the neutral's structure, from forms that the potential proposed and, with up to 8 atoms, from stretched and bent ones. It's the lowest form that any start reached, even if its bonds changed. Other isomers weren't searched for, and may lie lower.", "energies": "Differences of single points on those structures, with all electrons and scalar relativity (X2C), in x2c-TZVPPall with diffuse s, p and d functions (on H, x2c-TZVPall with a diffuse s). Each electronic state is the lowest found in ωB97X-D3(BJ), and the other methods start from it. Open shells are unrestricted, and so is a singlet where that was found to lower it. The main method is ωB97M-V, whose VV10 term is added after convergence, and B2GP-PLYP is a double hybrid. Each species has the spin that is lowest in ωB97M-V, unless all three other functionals put another lower. PBE0, and r²SCAN more so, tend to spread a hole or an extra electron too widely, which makes such ions too stable. An anion counts only if it holds its electron, in ωB97M-V and at its own structure, since the energy of one that doesn't depends on the basis.", "shared_terms": "Every method's value includes the same spin–orbit shift, from two-component X2C with Boettger's screening, in a split-valence basis, with 30% exact and 70% non-collinear Slater exchange, whose spin part is scaled where a transition metal's spin would otherwise change. In tests that scaling itself lowered a state by up to 0.14 eV (2% of an ionisation energy), and which states had it isn't recorded. The shift can also miss much of a degenerate level's lowering, which matters most in small radicals of heavy metals. Adiabatic values and thresholds are for 0 K, with the same unscaled zero-point energies. Vertical ones have none. An affinity is positive where the anion lies below the neutral.", "neutrals_whose_search_was_refined_in_PBE0-D3(BJ)_in_dft": ["TaO(OMe)3", "Ta(OMe)3", "TaO(OMe)2", "OCH3"]}, "checks_against_measurements": ["On 24 measured vertical ionisation energies of transition metals' compounds (d⁰ and d¹⁰ halides and oxides, metallocenes and two carbonyls), ωB97M-V is off by a mean of 0.22 eV (2.3%), which passes the limit of 5% that was set beforehand, as do its trends. It had no case like this one, so this counts as unchecked.", "On 23 measured adiabatic ionisation energies of transition metals' compounds (small oxides, carbonyls, Cp compounds and three monofluorides), ωB97M-V is off by a mean of 0.22 eV (2.9%), which passes the limit of 5% that was set beforehand, as do its trends. It had no case like this one, so this counts as unchecked.", "On 36 measured adiabatic electron affinities of transition metals' compounds (mostly oxides and carbonyls, with only two halides), ωB97M-V is off by a mean of 0.20 eV (9.8%), which passes the limit of 12% that was set beforehand, as do its trends. It had no case like this one, so this counts as unchecked.", "On 14 measured vertical detachment energies (two thirds of them of metal halides' closed-shell anions), ωB97M-V is off by a mean of 0.13 eV (2.7%), but that is too few to judge. It gave no value for 1 more. Its mean signed error is -2.0%, and its largest is 0.22 eV. Its differences between related molecules are 17% off, and 5 of the 5 that are clearly not zero have the right sign. The other methods' mean errors are PBE0-D3(BJ) 11.1% on 14, r²SCAN-D4 15.0% on 14, B2GP-PLYP-D3(BJ) 5.4% on 14, CCSD(T) 1.2% on 14.", "On 16 measured thresholds of dissociative ionisation (of halomethanes, three hydrides and three carbonyls), ωB97M-V is off by a mean of 0.25 eV (2.1%), which passes the limit of 3% that was set beforehand, as do its trends. It had no case like this one, so this counts as unchecked.", "Vertical affinities and the other thresholds have no check of their own."], "check_of_the_search": "120 of these molecules, of up to 25 atoms, were drawn at random and calculated again from other starts, with twice the search. Of 63 main-group ones, 59 kept their ionisation energies and adiabatic affinity within 0.05 eV (about 0.5% of an ionisation energy), and in 1 a value changed by over 0.2 eV or only one search found the ion. Of 57 with a transition metal, 54 kept their ionisation energies and adiabatic affinity within 0.05 eV (about 0.5% of an ionisation energy), and in none a value changed by over 0.2 eV or only one search found the ion.", "check_in_a_second_code": "Psi4 1.11 repeated ωB97M-V's single points for 56 small molecules drawn at random, from its own first guess and with no search for the electronic state. Of 99 adiabatic ionisation energies and affinities, 88 agree within 0.02 eV (about 0.2% of an ionisation energy, or 1% of an affinity), and 9 differ by over 0.1 eV. In 8 of those Psi4's total energies are the higher, as they would be if it stopped in a higher state. The median difference is 0.3 meV. ", "doubts": ["Some of these results are doubtful; see the notes after them."], "ionisation": {"vertical_ionisation_energy": {"eV": {"ωB97M-V": 10.4, "PBE0-D3(BJ)": 9.81, "r²SCAN-D4": 9.39, "B2GP-PLYP-D3(BJ)": 10.14}, "agreement": "They agree on its sign, and span 1.01 eV (10% of ωB97M-V's).", "of_which_eV": {"spin–orbit": 0.0}}, "adiabatic_ionisation_energy": {"eV": {"ωB97M-V": 9.31, "PBE0-D3(BJ)": 9.17, "r²SCAN-D4": 9.13, "B2GP-PLYP-D3(BJ)": 9.42}, "agreement": "They agree on its sign, and span 0.29 eV (3% of ωB97M-V's).", "of_which_eV": {"zero-point": -0.02, "spin–orbit": -0.02}}, "the_ion's_relaxation_from_the_neutral's_structure_in_ωB97M-V_eV": -1.05, "the_orbital_that_is_emptied_in_ωB97M-V": {"percent_on": {"O 2p": 78, "H 1s": 14, "C 2p": 7}, "rms_radius_Å": 2.5, "without_that_electron_it_is_a": "doublet"}}, "attachment": {"adiabatic_electron_affinity": {"eV": {"ωB97M-V": -0.25, "PBE0-D3(BJ)": -0.27, "r²SCAN-D4": -0.22, "B2GP-PLYP-D3(BJ)": -0.38}, "agreement": "They agree on its sign, and span 0.16 eV (64% of ωB97M-V's).", "of_which_eV": {"zero-point": 0.08, "spin–orbit": -0.04}}, "anion's_vertical_detachment_energy": {"eV": {"ωB97M-V": 1.38, "PBE0-D3(BJ)": 1.35, "r²SCAN-D4": 1.33, "B2GP-PLYP-D3(BJ)": 1.18}, "agreement": "They agree on its sign, and span 0.20 eV (14% of ωB97M-V's).", "of_which_eV": {"spin–orbit": 0.01}}, "the_extra_electron's_orbital_in_the_relaxed_anion_in_ωB97M-V": {"percent_on": {"Ta 5d": 51, "Ta 6s": 26, "O 2p": 14, "beyond the free atoms' filled and partly filled shells": 6}, "rms_radius_Å": 1.8, "without_that_electron_it_is_a": "singlet"}, "notes": ["At the neutral's structure, TaO(OMe)3⁻ isn't bound in these calculations, so no vertical affinity is given.", "In ωB97M-V the anion lies above the neutral and a free electron, so it's at best metastable."]}, "breaking": {"a_threshold_is": "The least energy that an electron has to bring, for two parts at rest in their lowest forms. An ion can appear later than that, since no barrier or rate of breaking is calculated, and attachment happens only at the molecule's resonances, which aren't calculated either. A negative threshold means that the step gives out energy. To break a bond into neutrals or an ion pair, an electron usually has to excite the molecule first, which can take several eV more than the energy given. Only the breaks that are listed were calculated, and another, such as one within a ligand or the loss of H2 or HX, may need less.", "breaks": [{"parts": [{"species": "Ta(OMe)3", "name": "trimethoxotantalum", "spins": {"Ta(OMe)3": "singlet", "Ta(OMe)3⁺": "doublet", "Ta(OMe)3⁻": "doublet"}, "in_ωB97M-V_eV": {"adiabatic ionisation energy": 5.8}}, {"species": "O", "name": "oxygen atom", "spins": {"O": "triplet", "O⁺": "quartet", "O⁻": "doublet"}, "in_ωB97M-V_eV": {"adiabatic ionisation energy": 13.79, "adiabatic electron affinity": 1.47}}], "thresholds": [{"bond dissociation energy at 0 K": "TaO(OMe)3 → Ta(OMe)3 + O", "eV": {"ωB97M-V": 7.76, "PBE0-D3(BJ)": 7.83, "r²SCAN-D4": 8.17, "B2GP-PLYP-D3(BJ)": 7.98}, "agreement": "They agree on its sign, and span 0.41 eV (5% of ωB97M-V's).", "of_which_eV": {"zero-point": -0.11, "spin–orbit": 0.01}}, {"dissociative ionisation": "e⁻ + TaO(OMe)3 → Ta(OMe)3⁺ + O + 2 e⁻", "eV": {"ωB97M-V": 13.56, "PBE0-D3(BJ)": 13.44, "r²SCAN-D4": 13.67, "B2GP-PLYP-D3(BJ)": 13.64}, "agreement": "They agree on its sign, and span 0.23 eV (2% of ωB97M-V's).", "of_which_eV": {"zero-point": -0.07, "spin–orbit": 0.03}, "dissociation_energy_of_TaO(OMe)3⁺_into_these_in_ωB97M-V_eV": 4.25}, {"dissociative ionisation": "e⁻ + TaO(OMe)3 → Ta(OMe)3 + O⁺ + 2 e⁻", "eV": {"ωB97M-V": 21.55, "PBE0-D3(BJ)": 21.66, "r²SCAN-D4": 21.86, "B2GP-PLYP-D3(BJ)": 21.63}, "agreement": "They agree on its sign, and span 0.31 eV (1% of ωB97M-V's).", "of_which_eV": {"zero-point": -0.11, "spin–orbit": 0.01}, "dissociation_energy_of_TaO(OMe)3⁺_into_these_in_ωB97M-V_eV": 12.24}, {"dissociative attachment": "e⁻ + TaO(OMe)3 → Ta(OMe)3⁻ + O", "eV": {"ωB97M-V": 8.19, "PBE0-D3(BJ)": 8.16, "r²SCAN-D4": 8.43, "B2GP-PLYP-D3(BJ)": 8.53}, "agreement": "They agree on its sign, and span 0.37 eV (5% of ωB97M-V's).", "of_which_eV": {"zero-point": -0.17, "spin–orbit": 0.03}, "dissociation_energy_of_TaO(OMe)3⁻_into_these_in_ωB97M-V_eV": 7.94}, {"dissociative attachment": "e⁻ + TaO(OMe)3 → Ta(OMe)3 + O⁻", "eV": {"ωB97M-V": 6.29, "PBE0-D3(BJ)": 6.46, "r²SCAN-D4": 6.68, "B2GP-PLYP-D3(BJ)": 6.6}, "agreement": "They agree on its sign, and span 0.39 eV (6% of ωB97M-V's).", "of_which_eV": {"zero-point": -0.11, "spin–orbit": 0.01}, "dissociation_energy_of_TaO(OMe)3⁻_into_these_in_ωB97M-V_eV": 6.04}, {"ion pair": "e⁻ + TaO(OMe)3 → Ta(OMe)3⁺ + O⁻ + e⁻", "eV": {"ωB97M-V": 12.09, "PBE0-D3(BJ)": 12.07, "r²SCAN-D4": 12.18, "B2GP-PLYP-D3(BJ)": 12.26}, "agreement": "They agree on its sign, and span 0.19 eV (2% of ωB97M-V's).", "of_which_eV": {"zero-point": -0.07, "spin–orbit": 0.03}}]}, {"parts": [{"species": "TaO(OMe)2", "name": "dimethoxooxotantalum", "spins": {"TaO(OMe)2": "doublet", "TaO(OMe)2⁺": "singlet", "TaO(OMe)2⁻": "singlet"}, "in_ωB97M-V_eV": {"adiabatic ionisation energy": 7.29, "adiabatic electron affinity": 1.02}}, {"species": "OCH3", "name": "methoxy radical", "spins": {"OCH3": "doublet", "OCH3⁺": "singlet", "OCH3⁻": "singlet"}, "in_ωB97M-V_eV": {"adiabatic ionisation energy, to OCH3⁺ (rearranged)": 7.17, "adiabatic electron affinity": 1.46}, "notes": ["OCH3⁺ has 1 stretched or broken C–H bond (1.89 Å) and 1 new O–H contact at a bonding distance (0.98 Å).", "In the search's def2-SVP, the lowest form with the neutral's bonds is a triplet 3.5 eV higher, which may not be a minimum."]}], "thresholds": [{"bond dissociation energy at 0 K": "TaO(OMe)3 → TaO(OMe)2 + OCH3", "eV": {"ωB97M-V": 4.92, "PBE0-D3(BJ)": 4.79, "r²SCAN-D4": 4.81, "B2GP-PLYP-D3(BJ)": 5.05}, "agreement": "They agree on its sign, and span 0.26 eV (5% of ωB97M-V's).", "of_which_eV": {"zero-point": -0.16, "spin–orbit": 0.03}}, {"dissociative ionisation": "e⁻ + TaO(OMe)3 → TaO(OMe)2⁺ + OCH3 + 2 e⁻", "eV": {"ωB97M-V": 12.21, "PBE0-D3(BJ)": 12.01, "r²SCAN-D4": 11.99, "B2GP-PLYP-D3(BJ)": 12.18}, "agreement": "They agree on its sign, and span 0.22 eV (2% of ωB97M-V's).", "of_which_eV": {"zero-point": -0.11, "spin–orbit": -0.02}, "dissociation_energy_of_TaO(OMe)3⁺_into_these_in_ωB97M-V_eV": 2.9}, {"dissociative ionisation": "e⁻ + TaO(OMe)3 → TaO(OMe)2 + OCH3⁺ (rearranged) + 2 e⁻", "eV": {"ωB97M-V": 12.1, "PBE0-D3(BJ)": 12.16, "r²SCAN-D4": 12.25, "B2GP-PLYP-D3(BJ)": 12.23}, "agreement": "They agree on its sign, and span 0.15 eV (1% of ωB97M-V's).", "of_which_eV": {"zero-point": -0.05, "spin–orbit": 0.03}, "dissociation_energy_of_TaO(OMe)3⁺_into_these_in_ωB97M-V_eV": 2.79}, {"dissociative attachment": "e⁻ + TaO(OMe)3 → TaO(OMe)2⁻ + OCH3", "eV": {"ωB97M-V": 3.9, "PBE0-D3(BJ)": 3.89, "r²SCAN-D4": 3.96, "B2GP-PLYP-D3(BJ)": 4.06}, "agreement": "They agree on its sign, and span 0.17 eV (4% of ωB97M-V's).", "of_which_eV": {"zero-point": -0.2, "spin–orbit": 0.04}, "dissociation_energy_of_TaO(OMe)3⁻_into_these_in_ωB97M-V_eV": 3.65}, {"dissociative attachment": "e⁻ + TaO(OMe)3 → TaO(OMe)2 + OCH3⁻", "eV": {"ωB97M-V": 3.46, "PBE0-D3(BJ)": 3.42, "r²SCAN-D4": 3.42, "B2GP-PLYP-D3(BJ)": 3.55}, "agreement": "They agree on its sign, and span 0.13 eV (4% of ωB97M-V's).", "of_which_eV": {"zero-point": -0.19, "spin–orbit": 0.03}, "dissociation_energy_of_TaO(OMe)3⁻_into_these_in_ωB97M-V_eV": 3.21}, {"ion pair": "e⁻ + TaO(OMe)3 → TaO(OMe)2⁺ + OCH3⁻ + e⁻", "eV": {"ωB97M-V": 10.75, "PBE0-D3(BJ)": 10.64, "r²SCAN-D4": 10.61, "B2GP-PLYP-D3(BJ)": 10.68}, "agreement": "They agree on its sign, and span 0.14 eV (1% of ωB97M-V's).", "of_which_eV": {"zero-point": -0.14, "spin–orbit": -0.02}}]}], "notes": ["In ωB97M-V the lowest dissociative ionisation here is e⁻ + TaO(OMe)3 → TaO(OMe)2 + OCH3⁺ (rearranged) + 2 e⁻, at 12.10 eV. Another is lower in PBE0-D3(BJ), r²SCAN-D4 and B2GP-PLYP-D3(BJ).", "Of the thresholds given, the lowest whose ion keeps its own bonds is e⁻ + TaO(OMe)3 → TaO(OMe)2⁺ + OCH3 + 2 e⁻, at 12.21 eV.", "In ωB97M-V the lowest dissociative attachment here is e⁻ + TaO(OMe)3 → TaO(OMe)2 + OCH3⁻, at 3.46 eV. It's the lowest in the other methods too."]}, "structures": [{"species": "TaO(OMe)3", "spin": "singlet", "in_ωB97X-D3(BJ)": {"parts": [{"part": "Ta", "count": 1, "Hirshfeld_charge_e": 0.88}, {"part": "O", "count": 1, "distances_Å": {"Ta–O": 1.726}, "Hirshfeld_charge_e": -0.44}, {"part": "OMe", "count": 3, "distances_Å": {"Ta–O": 1.9}, "Hirshfeld_charge_e": -0.15}], "angles_degrees": {"O–Ta–O": [108, 111]}, "zero_point_energy_eV": 3.509, "atoms_Å": "Ta 0.000 0.000 0.000; O 0.652 0.296 -1.571; C 2.032 1.973 1.302; O 0.969 1.048 1.253; H 1.675 2.929 1.719; H 2.834 1.586 1.952; H 2.445 2.155 0.295; C -2.812 1.024 -0.877; O -1.834 0.496 -0.010; H -2.395 1.205 -1.882; H -3.655 0.318 -0.962; H -3.194 1.976 -0.472; C 0.686 -3.036 -0.195; O 0.191 -1.851 0.385; H -0.126 -3.776 -0.282; H 1.102 -2.843 -1.198; H 1.479 -3.461 0.444"}}, {"species": "TaO(OMe)3⁺", "spin": "doublet", "⟨S²⟩_in_ωB97M-V": 0.76, "starts_relaxed": {"by the learned potential": 32, "by DFT": 2}, "in_ωB97X-D3(BJ)": {"parts": [{"part": "Ta", "count": 1, "Hirshfeld_charge_e": 1.05, "Hirshfeld_spin": 0.02}, {"part": "O", "count": 1, "distances_Å": {"Ta–O": 1.922}, "Hirshfeld_charge_e": -0.14, "Hirshfeld_spin": 0.9}, {"part": "OMe", "count": 2, "distances_Å": {"Ta–O": 1.822}, "Hirshfeld_charge_e": 0.03, "Hirshfeld_spin": 0.01}, {"part": "OMe", "count": 1, "distances_Å": {"Ta–O": 1.822}, "Hirshfeld_charge_e": 0.05, "Hirshfeld_spin": 0.06}], "angles_degrees": {"O–Ta–O": [103, 108, 109, 110, 112, 114]}, "zero_point_energy_eV": 3.493, "atoms_Å": "Ta 0.000 0.000 0.000; O 0.034 1.077 -1.592; C -1.115 1.780 2.480; O -0.629 1.039 1.359; H -1.990 1.261 2.896; H -0.318 1.849 3.231; H -1.400 2.783 2.132; C 3.016 -1.011 0.671; O 1.689 -0.574 0.376; H 3.688 -0.641 -0.115; H 3.313 -0.605 1.648; H 3.030 -2.109 0.696; C -1.950 -2.521 -0.590; O -1.114 -1.369 -0.452; H -1.336 -3.423 -0.466; H -2.392 -2.496 -1.595; H -2.740 -2.480 0.172"}}, {"species": "TaO(OMe)3⁻", "spin": "doublet", "⟨S²⟩_in_ωB97M-V": 0.75, "starts_relaxed": {"by the learned potential": 32, "by DFT": 3}, "in_ωB97X-D3(BJ)": {"parts": [{"part": "Ta", "count": 1, "Hirshfeld_charge_e": 0.55, "Hirshfeld_spin": 0.8}, {"part": "O", "count": 1, "distances_Å": {"Ta–O": 1.761}, "Hirshfeld_charge_e": -0.52, "Hirshfeld_spin": 0.02}, {"part": "OMe", "count": 1, "distances_Å": {"Ta–O": 1.987}, "Hirshfeld_charge_e": -0.35, "Hirshfeld_spin": 0.07}, {"part": "OMe", "count": 1, "distances_Å": {"Ta–O": 2.0}, "Hirshfeld_charge_e": -0.34, "Hirshfeld_spin": 0.05}, {"part": "OMe", "count": 1, "distances_Å": {"Ta–O": 1.971}, "Hirshfeld_charge_e": -0.34, "Hirshfeld_spin": 0.06}], "angles_degrees": {"O–Ta–O": [89, 94, 99, 102, 132, 149]}, "zero_point_energy_eV": 3.434, "atoms_Å": "Ta 0.000 0.000 0.000; O 1.270 0.301 -1.183; C 0.967 2.716 1.015; O -0.064 1.799 0.840; H 1.576 2.481 1.914; H 1.655 2.731 0.146; H 0.559 3.739 1.151; C -2.836 1.042 -0.646; O -1.994 0.056 -0.149; H -2.730 1.171 -1.745; H -3.898 0.786 -0.448; H -2.632 2.027 -0.177; C 1.111 -2.874 0.089; O 0.070 -1.960 0.197; H 0.719 -3.884 -0.153; H 1.830 -2.586 -0.704; H 1.680 -2.958 1.038"}}], "notes_on_the_results": {"doubts": ["In the reference determinant of B2GP-PLYP-D3(BJ), Ta(OMe)3⁻ is a mixture of spins (⟨S²⟩ is 1.07, against 0.75 for a pure doublet), which makes B2GP-PLYP-D3(BJ) less sure."]}, "run_times": ["ωB97X-D3(BJ) relaxations of a neutral species, with its vibrations, and its single points in four functionals and with spin–orbit coupling, and its ions at that structure, its Hartree–Fock orbitals and its dipole in small fields, in PySCF, 3 runs (12 to 17 atoms): 1,099 to 1,247 s each on 8 vCPUs (AMD EPYC).", "search over the ions' shapes, conformers and spins, with the learned potential OrbMol-v2, 4 runs (5 to 17 atoms): 34 to 104 s each on 4 vCPUs (AMD EPYC).", "ωB97X-D3(BJ) relaxations of a cation, with its vibrations, and its single points in four functionals and with spin–orbit coupling, in PySCF, 3 runs (12 to 17 atoms): 804 to 1,079 s each on 8 vCPUs (AMD EPYC).", "ωB97X-D3(BJ) relaxations of an anion, with its vibrations, and its single points in four functionals and with spin–orbit coupling, in PySCF, 3 runs (12 to 17 atoms): 992 to 3,232 s each on 8 vCPUs (AMD EPYC, Intel Xeon).", "ωB97X-D3(BJ) relaxations of a neutral species, with its vibrations, and its single points in four functionals and with spin–orbit coupling, and its ions at that structure, its Hartree–Fock orbitals and its dipole in small fields, in PySCF, 2 runs (1 to 5 atoms): 36 to 64 s each on 4 vCPUs (AMD EPYC).", "ωB97X-D3(BJ) relaxations of a cation, with its vibrations, and its single points in four functionals and with spin–orbit coupling, in PySCF, 2 runs (1 to 5 atoms): 7 to 71 s each on 4 vCPUs (AMD EPYC).", "ωB97X-D3(BJ) relaxations of an anion, with its vibrations, and its single points in four functionals and with spin–orbit coupling, in PySCF, 2 runs (1 to 5 atoms): 10 to 70 s each on 4 vCPUs (AMD EPYC)."]}